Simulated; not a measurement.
{"formula": "Ca6CuZn5", "space_group": "Cmmm", "property": "plasma frequency and Fermi velocity", "method": {"name": "r²SCAN", "program": "The DFT code and BoltzTraP2 26.3.1", "known_error": "In our tests on 28 metals, its plasma frequencies missed the measured ones by 13% in the median and were mostly too high, most of all in the magnets Fe and FeSn, at 1.7 and 2.6 times the measured."}, "notes": ["BoltzTraP2 interpolated the bands from 16704 irreducible k-points. The sums over the Fermi surface are at 300 K, without spin–orbit coupling. The plasma frequency is Drude's, unscreened. All electrons are taken to have one mean free path λ, which isn't calculated. Correlations that make electrons heavier are left out."], "values": {"plasma_frequency_eV": 5.0, "rms_fermi_velocity_1e5_m_per_s": 6.07, "resistivity_times_mean_free_path_1e-16_ohm_m2": 13.0, "lowest_plasma_frequency_eV": 4.56, "highest_plasma_frequency_eV": 5.62, "resistivity_times_mean_free_path_along_best_axis_1e-16_ohm_m2": 10.9, "resistivity_times_mean_free_path_along_worst_axis_1e-16_ohm_m2": 15.3}, "structure": {"cell": {"a": 5.142, "b": 15.435, "c": 7.254}, "sites": [["Ca", "4k", 0, 0, 0.245], ["Ca", "8n", 0, 0.3357, 0.2479], ["Cu", "2b", 0.5, 0, 0], ["Zn", "2c", 0.5, 0, 0.5], ["Zn", "4i", 0, 0.1717, 0], ["Zn", "4j", 0, 0.1672, 0.5]], "relaxed_in": "r²SCAN", "starting_structure": "a calculated one from the Alexandria database"}, "ground_state": {"method": "r²SCAN", "program": "dft", "energy_above_hull_meV_per_atom": 45, "magnetic_order": "none"}, "notes_on_the_results": {"notes": ["The plasma frequency is 5.62 eV along c, 4.75 along a and 4.56 along b, with a root mean square of 5.00. On their own k-mesh, these sums have 0.62 states per eV and atom at the Fermi level.", "The resistivity times λ is 10.9 × 10⁻¹⁶ Ω m² along c, 13.6 along a and 15.3 along b, with a harmonic mean of 13.0."]}, "run_times": {"this_property": ["r²SCAN single point with band energies, 26 runs (12 atoms, 160 k-points): from 11 s (bands at 60 k-points) to 68 s (bands at 1,671 k-points) on 16 vCPUs (AMD EPYC), summing to 18 min.", "BoltzTraP2, band interpolation and Boltzmann transport, 5 runs (12 atoms, 10 bands): from 6 s (60 irreducible k-points) to 27 s (2,236 irreducible k-points) on 4 vCPUs (AMD EPYC), summing to 63 s.", "BoltzTraP2, band interpolation and Boltzmann transport, 2 runs (12 atoms, 10 bands): 2.1 min (5,941 irreducible k-points) and 18 min (16,704 irreducible k-points) on 32 vCPUs.", "Together these used 16 vCPU-hours."]}}